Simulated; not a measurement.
{"film": "amorphous In–Ga–Zn oxide (In:Ga:Zn = 1:1:2)", "defect": "two H in an oxygen vacancy", "series": "Pairs of H in oxygen vacancies in amorphous In–Ga–Zn oxide (In:Ga:Zn = 1:1:2), from site to site", "method": "Plane-wave PAW DFT in our DFT code, at the one k-point (¼, ¼, ¼) and at the film's own fixed lattice. r²SCAN found the structures, with the middle of a smooth cutoff at 330 eV in the searches and then at 540 eV. HSE06, DD-PBE0 and HISS are single points at those structures, at 510 eV. DD-PBE0 has 1/ε∞ = 0.28 of exact exchange, by the film's calculated ε∞, and HISS is a double range-separated hybrid. An even number of electrons was relaxed without spin, and then tested for a lower magnetic state in r²SCAN, but in the hybrids only at saddles with a narrow gap. \"HSE06, relaxed\" is no single point, but has each structure converged again in HSE06. At each charge DFT relaxed starting structures about the site, and for a full shell that stayed there a learned potential proposed more. The lowest form at the site was taken, which needn't be the lowest in the cell. Where hops were searched, it then settled, step by step, into any lower minimum that it reaches with its electrons kept, either over less than 0.2 eV or, if that minimum is no hop away, by a way no higher than its lowest hop. Values are for the settled form unless they say otherwise. At charge 0 only forms with both H on metals were searched, and others may lie lower. At +2, which was searched less widely, the pair is H₂, or one H on metal with a hydroxyl near it. A formation energy has the Fermi level at the conduction edge, counts O from ½O₂ and H from ½H₂ at rest, and has Kumagai and Oba's correction for a charge's images. A level (q/q′) is the Fermi level at which those charges tie. Levels are counted from the same method's conduction edge in the perfect cell, with its atoms at rest, so a negative one is in the gap and a positive one in the band. That edge is at Γ, from a 2×2×2 mesh. Electrons that spread over more than a quarter of the atoms are the band's, and give no value. Atoms' shares and charges, lengths and harmonic wavenumbers are r²SCAN's. A free energy adds the ideal gas and three modes for each atom that comes or goes, and no other change in the film's vibrations or edges. To see whether the glass itself had relaxed, each full shell's form was undone, with any missing O put back in the best of up to 25 holes. A form one hop away wasn't, and may include such a gain. It's the end of one of the lowest few hops, and others may end lower. In, Ga and Zn count as bonded to O within 2.65, 2.35 and 2.5 Å, and to H within 2.45, 2.2 and 2.25. A bond to O is broken or made if it passes that by 0.15 Å on both sides. Coordinates are in Å from the O, the vacant site, the H or the middle of two H.", "film's_making": "The film is modelled by 8 cubic, periodic and stoichiometric cells of 162 atoms, with no surface and no hydrogen of their own. A learned potential cooled each from a melt, at 30 K/ps from 1,900 to 700 K, at no pressure. Most compositions were cooled more slowly, but those like this one then tend to crystallise. r²SCAN relaxed the cells to zero pressure, though a cube keeps a shear stress of about 1 GPa, and aged them: it put a vacancy (neutral, and +2) or a proton at each O, or a hydride beside each metal atom, relaxed, undid that and relaxed again, and kept any form that was over 0.04 eV lower with no O–O or metal–metal bond. A wider search can still find lower ones. A sputtered or ALD film isn't made so, and its structure may differ.", "known_errors": "At 34 sites r²SCAN's search was repeated with twice the effort and another seed. Of their 60 forms, 49 kept their energy within 0.05 eV. Seven came out lower, by up to 0.4 eV (about 30% of r²SCAN's gap), and four higher, by up to 0.75. Forms in five compositions were relaxed again in cells eight times as large, in r²SCAN at the lower cutoff and with no new search. Some bare vacancies then gave their electrons to the band, and fell by 0.4 to 1.5 eV (30% of r²SCAN's gap or more), so the small cell can hold forms that a film wouldn't. They were all three neutral ones whose filled level lay within 0.3 eV of the conduction edge, three of 13 from there to 0.7, and seven of nine at +1 within 0.6, but none of 13 deeper forms. With electrons kept at the defect, 39 levels moved by 0.05 eV (root mean square; 4% of that gap), and 81 formation energies by 0.06, but 20 others, in which more than five atoms move over 0.5 Å, by 0.18 (15%). At the same structures, 16 r²SCAN levels differed in VASP by 0.04 eV, and 40 formation energies by 0.07 (root mean squares; 3 and 5% of the gap). From each method's conduction edge, 29 levels lay on average 0.57 eV higher in r²SCAN than in the RPA with G₀W₀'s edge, and 0.40 higher in HSE06 (19 and 14% of G₀W₀'s gap). DD-PBE0's and HISS's differed from the RPA's by 2 and 5% of it (root mean squares), though their gaps are 17% wider.", "lab_check": "We found no measured thermodynamic level or formation energy of this defect in an amorphous film, so those and their trends with composition are unchecked. HSE06's gap of amorphous InGaZnO₄ is 21% under measured ones, and DD-PBE0's and HISS's are 8 to 9% over.", "cell": {"atoms": "In18 Ga18 Zn36 O90", "side_Å": 12.73, "film's_density_g/cm³": 5.67}, "site": "cell 4, site 136 (InGaZn2), an O that was chosen at random, apart from its cell's others", "that_O_in_the_perfect_film": {"its_metals_(and_how_many_O_each_has)": "Ga at 1.90 Å (4 O), Zn at 2.08 Å (4 O), In at 2.09 Å (4 O), Zn at 2.25 Å (5 O)", "Bader_charge_e": -1.3, "electron's_potential_energy_over_the_mean_at_O_eV": -0.74, "atoms_within_3.5_Å_xyz": "O 0.00 0.00 0.00; Ga 0.71 0.30 1.74; Zn 1.22 -0.81 -1.47; In -0.66 1.69 -1.04; Zn -1.09 -1.77 0.87; O 0.48 -1.55 2.17; O 2.34 -1.99 -0.26; O -2.87 -1.11 0.24; O -0.33 1.43 2.72; O 2.68 0.42 -1.60; O 2.50 0.60 1.83; O -2.53 1.18 -1.67; O -0.54 3.21 0.31; O 0.43 -1.96 -2.71; O 0.53 2.28 -2.58"}, "cell's_gap_eV": {"r²SCAN": 1.33, "HSE06": 2.48, "DD-PBE0": 3.46, "HISS": 3.37, "HSE06, relaxed": 2.56}, "calculated_static_permittivity_in_the_correction": 11.5, "charges": [{"charge": "+2", "starting_structures": "31", "hydrogen_is": "one H on metal and a hydroxyl", "hydrogen": [{"nearest_O_Å": 2.845, "its_metals": "Zn at 1.80 Å (3 O), In at 1.80 Å (3 O)", "other_H_Å": 3.439, "Bader_charge_e": -0.4}, {"nearest_O_Å": 0.995, "next_O_Å": 1.81, "between_those_O_Å": 2.8, "nearest_O's_metals": "Ga at 1.93 Å (4 O), Zn at 2.06 Å (4 O), Zn at 2.23 Å (5 O)", "other_H_Å": 3.439, "Bader_charge_e": 0.62}], "from_the_chosen_site_Å": 1.59, "film's_change": {"furthest_move": "In by 0.87 Å", "move_over_0.5_Å": "1 In, 1 Zn, 1 Ga and 1 O", "bonds_broken": "1 In–O and 2 Zn–O", "bonds_made": "2 In–O, 1 Ga–O and 2 Zn–O"}, "atoms_within_3.5_Å_xyz": "H -1.16 -1.16 -0.51; H 1.16 1.16 0.51; In -1.76 0.48 -0.93; O 1.15 -0.16 1.74; O 1.56 -0.63 -1.54; O 1.29 1.90 -0.16; Zn 0.14 -1.91 -1.50; Ga 1.18 1.12 -1.92; O -1.67 2.01 0.44; Ga -0.32 -0.90 2.57; O -0.60 1.22 -2.42; In 2.48 -1.40 0.40; O 1.17 -3.02 -0.18; O -0.75 -2.54 1.95; Zn -0.20 3.29 0.08; O -1.60 0.32 3.04", "H's_wavenumbers_cm⁻¹": [3166, 1531, 1132, 1017, 875, 507], "formation_energy_eV": {"r²SCAN": 2.57, "HSE06": 2.79, "DD-PBE0": 3.64, "HISS": 3.77, "HSE06, relaxed": 2.85}, "of_which_the_images'_correction_in_r²SCAN_eV": 0.39, "to_add_for_a_free_energy_eV": {"for its H, against 0.05 bar of H₂": {"100 °C": 0.74}, "note": "Those two gases can't be in equilibrium together. In H₂, water sets a far lower potential for O, which wasn't calculated."}}, {"charge": "+1", "starting_structures": "2, of which 1 trapped their charge elsewhere in the film and 1 gave electrons to the conduction band", "no_form": "r²SCAN found none here, and the hybrids weren't tried."}, {"charge": "0", "starting_structures": "39", "hydrogen_is": "two H on metals", "hydrogen": [{"nearest_O_Å": 2.914, "its_metals": "In at 1.79 Å (3 O), Zn at 1.91 Å (3 O)", "other_H_Å": 2.806, "Bader_charge_e": -0.4}, {"nearest_O_Å": 2.358, "its_metals": "Ga at 1.57 Å (3 O), Zn at 2.10 Å (3 O)", "other_H_Å": 2.806, "Bader_charge_e": -0.42}], "from_the_chosen_site_Å": 2.06, "film's_change": {"furthest_move": "In by 0.99 Å", "move_over_0.5_Å": "1 In, 2 Zn, 2 Ga and 1 O", "bonds_broken": "1 In–O, 1 Ga–O and 1 Zn–O", "bonds_made": "2 In–O, 1 Ga–O and 2 Zn–O"}, "H's_wavenumbers_cm⁻¹": [1887, 1531, 812, 733, 580, 490], "formation_energy_eV": {"r²SCAN": 3.7, "HSE06": 3.57, "DD-PBE0": 3.59, "HISS": 3.85, "HSE06, relaxed": 3.57}, "a_lower_form_one_hop_away": {"hop": "from two H on metals to one H on metal and a hydroxyl", "barrier_in_r²SCAN_eV": 1.29, "formation_energy_eV": {"r²SCAN": 3.18, "HSE06": 3.0, "DD-PBE0": 3.04, "HISS": 3.42, "HSE06, relaxed": 3.0}}, "formation_energy_at_the_chosen_site,_before_it_settles_eV": {"r²SCAN": 3.8, "HSE06": 3.75, "DD-PBE0": 3.78, "HISS": 4.12, "HSE06, relaxed": 3.74}, "to_add_for_a_free_energy_eV": {"note": "Those two gases can't be in equilibrium together. In H₂, water sets a far lower potential for O, which wasn't calculated."}}], "level_(+2/0)_from_the_conduction_edge_eV": {"r²SCAN": 0.56, "HSE06": 0.39, "DD-PBE0": -0.03, "HISS": 0.04, "HSE06, relaxed": 0.36}, "that_level_with_the_lower_forms_one_hop_away_eV": {"r²SCAN": 0.31, "HSE06": 0.1, "DD-PBE0": -0.3, "HISS": -0.18, "HSE06, relaxed": 0.07}, "stable_charge_at_the_conduction_edge,_before_any_hop": {"r²SCAN": "+2", "HSE06": "+2", "DD-PBE0": "0", "HISS": "+2", "HSE06, relaxed": "+2"}, "those_methods_agree_on_it": false, "formation_energy_of_this_site's_vacancy_with_no_H,_before_any_settling_elsewhere,_by_charge_eV": {"+2": {"r²SCAN": 2.96, "HSE06": 3.24, "DD-PBE0": 4.12, "HISS": 4.32, "HSE06, relaxed": 3.29}, "0": {"r²SCAN": 3.2, "HSE06": 3.03, "DD-PBE0": 3.1, "HISS": 3.51, "HSE06, relaxed": 3.02}}, "energy_of_filling_it_from_H₂,_for_each_H,_with_electrons_at_the_conduction_edge_eV": {"from charge 0 to 0": {"r²SCAN": 0.3, "HSE06": 0.36, "DD-PBE0": 0.34, "HISS": 0.31, "HSE06, relaxed": 0.36}, "from charge +2 to 0": {"r²SCAN": 0.42, "HSE06": 0.25, "DD-PBE0": -0.17, "HISS": -0.1, "HSE06, relaxed": 0.23}}, "notes": ["At charge +2, the film doesn't go back once the defect is undone, but in r²SCAN stays 0.09 eV over where it began.", "At charge 0, it settled outside the places or the bonding that were searched, and the values are for where it went.", "At charge 0, the film doesn't go back once the defect is undone, but in r²SCAN stays 0.09 eV over where it began.", "In HISS, the other charge is the stable one after that hop."], "note_on_the_runs": "A run of rough relaxations has up to four, with the time of all and the steps of the longest.", "run_times": ["rough r²SCAN relaxations of a search, in our DFT code, 41 runs (162 to 163 atoms): 45 to 1,031 s each on 8 vCPUs (AMD EPYC).", "relaxations with a learned potential, and not DFT, 2 runs (163 atoms): 5 s each on one shared H100.", "r²SCAN relaxation and single point, in our DFT code, 5 runs (162 to 163 atoms): 215 to 283 s each on 8 vCPUs (AMD EPYC).", "single points in HSE06, DD-PBE0, HISS, with the search for lower states, in our DFT code, 4 runs (162 to 163 atoms): 41 to 55 s each on one H200.", "HSE06 relaxation and single point, in our DFT code, 4 runs (162 to 163 atoms): 24 to 26 s each on one H200.", "r²SCAN force constants by finite differences, in our DFT code, 3 runs (162 to 163 atoms): 231 to 653 s each on 8 vCPUs (AMD EPYC).", "the molecule O₂ in each method, in our DFT code (2 atoms): 54 s on one H200.", "the molecule H₂ in each method, in our DFT code (2 atoms): 43 s on one H200.", "rough r²SCAN relaxations of a search, in our DFT code (162 atoms): 8 s on one H200.", "r²SCAN relaxation and single point, in our DFT code (162 atoms): 12 s on one H200.", "single points in r²SCAN, HSE06, DD-PBE0, HISS, with the search for lower states, in our DFT code (162 atoms): 126 s on one H200.", "single points in HSE06, with the search for lower states, in our DFT code (162 atoms): 39 s on one H200."]}